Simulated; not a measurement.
{"formula": "MgPdTe", "space_group": "F-43m", "property": "relaxed structure and formation energy", "method": {"name": "r²SCAN", "program": "dft", "known_error": "On compounds other than oxides and halides in our tests, it missed measured formation enthalpies by 0.06 eV per atom and volumes by 1.6% on average. Its competing phases and elements may have used any of our builds. Put on one zero, their energies agreed within 0.13 meV per atom in nine of ten, but about one magnetic run in fifty ended in another state."}, "notes": ["A learned potential took the relaxation's first steps, and DFT finished it. No distortion of lower symmetry was looked for, except any that an order of spins or orbitals brings, so the crystal may be unstable against one.", "The values with spin–orbit coupling rest on a further run, with no atom moved. All the others leave it out.", "The hull is built from a list of measured and predicted phases of these elements, in the same method. Most of those were relaxed by a learned potential and then loosely by DFT, which in a few left the potential's cell as it was.", "In our tests the cohesive energies of 22 transition metals missed by 0.4 eV per atom on average, and a compound carries its elements' errors in proportion.", "The formation energy is relative to hcp Mg, fcc Pd (ferromagnetic in r²SCAN, unlike the real metal; the moments lower that metal by about 10 meV per Pd atom) and trigonal Te.", "Our list of phases has no other structure of this formula, so none was compared."], "caution": "Some of these results are doubtful; see the notes after them.", "structure": {"cell": {"a": 6.361}, "sites": [["Mg", "4a", 0, 0, 0], ["Pd", "4c", 0.25, 0.25, 0.25], ["Te", "4b", 0.5, 0.5, 0.5]], "relaxed_in": "r²SCAN", "before_relaxation": {"source": "a calculated one from the Open Quantum Materials Database", "space_group": "F-43m", "cell": {"a": 6.394}, "sites": [["Mg", "4a", 0, 0, 0], ["Pd", "4c", 0.25, 0.25, 0.25], ["Te", "4b", 0.5, 0.5, 0.5]]}}, "values": {"formation_energy_eV_per_atom": -0.745, "energy_above_hull_meV_per_atom": 38, "cohesive_energy_eV_per_atom": 3.44, "band_gap_eV": 0.0, "states_at_fermi_level_per_eV_per_atom": 0.03, "unenhanced_sommerfeld_coefficient_mJ_per_K2_per_mol_of_atoms": 0.08, "density_g_per_cm3": 6.67, "volume_Å3_per_atom": 21.45, "magnetic_order": "none", "formation_energy_with_spin_orbit_eV_per_atom": -0.736, "band_gap_with_spin_orbit_eV": 0.0, "states_at_fermi_level_with_spin_orbit_per_eV_per_atom": 0.04, "dimensions_of_bonding": 3, "is_polar": false, "nearest_neighbours_Å": {"Mg–Pd": 2.75, "Pd–Te": 2.75}, "neighbours": {"Mg": "4 Pd at 2.75 Å and 6 Te at 3.18 Å", "Pd": "4 Mg at 2.75 Å and 4 Te at 2.75 Å [PdTe₄ tetrahedron]", "Te": "4 Pd at 2.75 Å and 6 Mg at 3.18 Å"}, "lowest_mixture_of_other_formulas": [{"formula": "MgTe", "space_group": "P6_3mc", "share_of_atoms": 0.533, "formation_energy_eV_per_atom": -1.061, "structure_is_from": "the Materials Project"}, {"formula": "MgPd5Te", "space_group": "P4/mmm", "share_of_atoms": 0.467, "formation_energy_eV_per_atom": -0.465, "structure_is_from": "OQMD"}], "energy_above_that_mixture_meV_per_atom": 38}, "notes_on_the_results": {"notes": ["The states at the Fermi level are averaged over about 0.1 eV. Its bands overlap so little that this average may be what gives it most of them, so they and the Sommerfeld coefficient are only rough.", "Through its 6 Te, Mg shares faces with 4 Pd, edges with 12 Mg, and corners with 6 Mg (Mg–Te–Mg 180°) and 12 Pd. Through its 4 Te, Pd shares faces with 4 Mg, and corners with 12 Mg and 12 Pd (Pd–Te–Pd 109°).", "The relaxed crystal is itself among the listed phases, one from OQMD.", "No lower state came from starting with parallel spins.", "It has no gap, as the valence and conduction bands overlap, by at least 0.04 eV.", "With spin–orbit coupling it has no gap, as the valence and conduction bands overlap by at least 0.10 eV. Without it there is none, as they overlap by at least 0.04 eV. The two overlaps come from different k-points, so a change in them needn't all be the coupling's.", "Its bands, in r²SCAN, touch or overlap only slightly, and that functional can close a real gap."]}, "run_times": {"relaxation_and_ground_state": ["The learned potential PET-MAD, first guess at the structure, which DFT may not use (3 atoms): 23 s on 4 vCPUs (AMD EPYC).", "r²SCAN single point, 4 runs (3 atoms): from 3 s (8×8×8 k-mesh, light settings) to 5 s (8×8×8 k-mesh, spin-polarised, light settings) on 4 vCPUs, summing to 17 s.", "r²SCAN relaxation, 2 runs (3 atoms, 4 steps): 6 s (8×8×8 k-mesh) and 24 s (15×15×15 k-mesh) on 4 vCPUs (Intel Xeon).", "r²SCAN single point with band energies, 4 runs (3 atoms, 9×9×9 k-mesh): from 3 s (bands at 7 k-points) to 7 s (bands at 132 k-points) on 4 vCPUs (Intel Xeon 6975P-C), summing to 20 s.", "r²SCAN single point with density of states (3 atoms, 13×13×13 k-mesh): 16 s on 4 vCPUs (Intel Xeon Platinum 8259CL).", "r²SCAN+SOC single point with density of states (3 atoms, 13×13×13 k-mesh): 13 s on 4 vCPUs (Intel Xeon 6975P-C).", "r²SCAN+SOC single point with band energies (3 atoms, 13×13×13 k-mesh, bands at 9 k-points): 18 s on 4 vCPUs (AMD EPYC).", "Together these used 9.1 vCPU-minutes."]}}